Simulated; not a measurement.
{"formula": "NaSbPo2", "space_group": "C2/c", "property": "electric field gradients and quadrupole couplings", "method": {"name": "r²SCAN+rVV10", "program": "dft", "known_error": "These runs use's own PAW data, which differ from the ground state's."}, "notes": ["The gradients are for atoms at rest. Vzz is the tensor's principal value of largest size. A coupling is the size of eQVzz/h, for the isotope's tabulated quadrupole moment Q (Stone, IAEA, INDC(NDS)-0833, 2021).", "Spin–orbit coupling is left out, which can move the gradients at and beside Sb and Po. In our tests it moved some heavy elements' by next to nothing, and Bi's in Bi₂Se₃ by over half.", "We haven't compared a gradient at Po with measurement, so the known error doesn't cover it.", "The remaining notes are on the crystal's structure and ground state.", "Nearly all the compounds of Po from which the hull is built are copies of like elements' compounds, so a missing competing phase is likelier than usual."], "caution": "Some of these results are doubtful; see the notes after them.", "values": {"sites": {"Na": {"Vzz_1e21_V_per_m2": 0.72, "asymmetry": 0.04, "isotope": "23Na", "quadrupole_coupling_size_MHz": 1.8, "highest_NQR_line_MHz": 0.9}, "Sb": {"Vzz_1e21_V_per_m2": 11.6, "asymmetry": 0.81, "Vzz_axis": "towards a neighbouring Po", "isotope": "121Sb", "quadrupole_coupling_size_MHz": 153, "highest_NQR_line_MHz": 41.7}, "Po": {"Vzz_1e21_V_per_m2": 103, "asymmetry": 0.87}}}, "structure": {"cell": {"a": 8.842, "b": 9.338, "c": 7.907, "beta": 123.39}, "sites": [["Na", "4e", 0, 0.1508, 0.25], ["Sb", "4e", 0, 0.5948, 0.25], ["Po", "8f", 0.2485, 0.3956, 0.2338]], "relaxed_in": "r²SCAN+rVV10", "starting_structure": "a guess, made by putting other elements into another crystal's structure, with its cell estimated from like compounds, by learned potentials and a fit to DFT's volumes"}, "ground_state": {"method": "r²SCAN+rVV10", "program": "dft", "energy_above_hull_meV_per_atom": 7, "magnetic_order": "none"}, "notes_on_the_results": {"notes": ["By Löwdin's projections in the DFT code, Sb's p orbital along the axis of Vzz holds 0.92 electrons, and the two across it 0.99 each on average. These counts move charge from anions to cations, so they compare only between sites with like neighbours, and to about 0.03 electron. In our tests an imbalance of under 0.2 electron followed the gradient poorly.", "At Na and Po, a coarser mesh of k-points may change the gradient by up to a quarter, or by 0.04 × 10²¹ V/m² where it is small.", "Where the asymmetry is near 1, Vzz's sign and axis say little.", "The remaining notes are on the crystal's structure and ground state.", "The ground state's bands, in r²SCAN+rVV10, touch or overlap only slightly, and that functional can close a real gap."]}, "run_times": {"this_property": ["r²SCAN+rVV10 single point with electric field gradients (8 atoms, 1,568 k-points): 95 s on 16 vCPUs (Intel Xeon).", "r²SCAN+rVV10 single point with electric field gradients on a coarser k-mesh as a check (8 atoms, 800 k-points): 87 s on 4 vCPUs (Intel Xeon).", "r²SCAN+rVV10 single point (8 atoms, 147 k-points): 40 s on 4 vCPUs (Intel Xeon).", "Together these used 34 vCPU-minutes."]}}